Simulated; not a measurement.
{"film": "amorphous InGaZnO₄ of low density (5.53 g/cm³)", "defect": "an oxygen vacancy", "method": "Plane-wave PAW DFT in VASP 6.6.1, with the potentials In_d, Ga_d_GW, Zn, O and H, at 450 eV, in a periodic amorphous cell of about 72 metal atoms, made self-consistent at the one k-point (¼, ¼, ¼). Each run begins with a rough one in PBEsol, which in a charged cell gives a BRMIX warning, as it starts from neutral atoms. Every run is a single point at a structure that r²SCAN relaxed in our DFT code, in a cell that a learned potential had quenched. A defect's structure is a minimum from a search about one site. It needn't be the lowest there, nor its charge the stable one. The cell has one defect for about 100 O, and a uniform background cancels any charge. Its O are matched to the perfect film's by the least movement, which also names any vacant site, and a distance from the defect is from the nearest of that site and its H. r²SCAN and LAK are meta-GGAs, and HSE06 is a screened hybrid. A hyperfine coupling, as ESR or ENDOR sees it, is between the cell's one unpaired electron and a nucleus, with the atoms at rest, scalar relativity and no spin–orbit coupling. It has an isotropic (Fermi contact) part and a dipolar one, and its principal values include both. The core's polarisation is included for O, and left out for the metals. The nuclear g-factors are 5.586 for ¹H, −0.758 for ¹⁷O, 1.231 for ¹¹⁵In, 1.344 for ⁶⁹Ga and 0.350 for ⁶⁷Zn, from PySCF's table. An atom's spin is that within its own sphere, so the atoms' spins add up to less than one, and H's small sphere holds only about 37% of a neutral H atom's. The spread is the share of the atoms over which the spin lies, by the participation ratio of their spins' sizes. The pattern's standard deviation is that in field of all the ESR lines together, resolved splittings included, from the couplings of all the cell's In, Ga and H, taken as those isotopes, over all directions, at a g of 2 and in a much greater field. It isn't one line's width, and where one nucleus gives most of it, ESR may see separate lines. In, Ga and Zn count as bonded to O within 2.65, 2.35 and 2.5 Å, and to H within 2.45, 2.2 and 2.25, and H to O within 1.3.", "film's_making": "The film is modelled by 8 cubic, periodic and stoichiometric cells of 168 atoms, with no surface and no hydrogen of their own. A learned potential cooled each from a melt, at 10 K/ps from 1,900 to 700 K, in a swollen box that it then released, which left it less dense, with wider voids. r²SCAN relaxed the cells to zero pressure, though a cube keeps a shear stress of about 1 GPa, and aged them: it put a vacancy (neutral, and +2) or a proton at each O, or a hydride beside each metal atom, relaxed, undid that and relaxed again, and kept any form that was over 0.04 eV lower with no O–O or metal–metal bond. A wider search can still find lower ones. A sputtered or ALD film isn't made so, and its structure may differ.", "known_errors": "Such a form is almost never the stable one, and many sites have none. Of about 2,100, 99% lay over the mean of the two neighbouring charges in HSE06, and a neutral H atom by 1.7 to 3.2 eV. In eight small radicals in r²SCAN, each element's largest principal values were on average within 3% of those of PySCF with all electrons. In another, whose spin lies in a p orbital of O, r²SCAN's isotropic part there was 50% too large, and HSE06's 4%. At a Zn with spin in its d shell, the core's term that is left out can exceed the isotropic coupling. In six defects' cells in r²SCAN, four k-points moved the largest isotropic coupling by at most 3%, though in three the gap closed, so a larger cell, which wasn't tried, might not hold the electron so. LAK's and HSE06's values are at r²SCAN's structure, and would differ at their own. No second code has repeated a film.", "lab_check": "Against the largest principal values at ten nuclei, of interstitial Zn in ZnSe, H in CaF₂, muonium in MgO and the radicals ZnH, GaO and InO, HSE06's median miss was 5%, with eight within 30%, which passes our bars of 15% and three quarters. r²SCAN's was 5%, and LAK's 6%. But the only Ga and In among them, in GaO and InO, were 46 and 68% too small in HSE06, 30 and 44% in r²SCAN, and 10 and 12% in LAK. We found no measured coupling of a vacancy, or in a film.", "series": "Hyperfine couplings: oxygen vacancies in amorphous InGaZnO₄ of low density (5.53 g/cm³)", "cell": {"name": "cell 6, site 164", "atoms_with_no_defect": "In24 Ga24 Zn24 O96", "side_Å": 13.27, "film's_density_g/cm³": 5.53}, "charge": "+1", "metals_about_the_vacant_site_in_the_perfect_film": "InGaZn2", "atoms_within_4_Å_of_the_defect_or_described_below,_by_their_numbers_in_this_cell,_xyz_in_Å": "the vacant site: 0.00 0.00 0.00; Ga 43: 1.58 -0.96 -0.04; Zn 69: -0.09 1.02 -1.74; O 166: -0.08 -2.25 -0.10; In 7: -1.31 1.55 1.05; Zn 53: -1.81 -1.73 0.73; O 108: -1.58 1.96 -0.96; O 87: 2.79 0.40 0.33; O 113: -2.04 -0.20 2.00; O 129: 0.42 2.62 1.33; O 93: 1.80 -1.64 -1.79; O 143: -2.72 -1.10 -0.93; O 119: -0.88 0.01 -3.18; O 154: 2.36 -2.28 0.98; Ga 32: 0.49 -2.96 -1.76; In 17: 2.42 2.31 1.04; O 80: 1.23 2.06 -2.57; Ga 34: -2.06 -1.32 -2.63; In 13: 4.46 1.15 -0.94", "electrons": "one more than O²⁻, OH⁻, H⁻ and H₂ need", "spin's_spread": {"r²SCAN": 0.081, "LAK": 0.077, "HSE06": 0.069}, "atom_with_the_most_spin_in_its_sphere": {"r²SCAN": "Ga 43", "LAK": "Ga 43", "HSE06": "Ga 43"}, "nuclei,_which_are_any_H_and_the_atoms_with_the_most_spin_or_contact_density": [{"nucleus": "⁶⁹Ga of atom 43", "neighbours": "O at 1.85, 1.86, 1.89 and 2.10 Å; nearest metal Ga at 2.86 Å", "from_the_defect_Å": 1.85, "in_the_perfect_film": "O at 1.83, 1.83, 1.85 and 1.90 Å; nearest metal Ga at 3.07 Å", "moved_from_there_Å": 0.16, "spin_in_s,_p_and_d": {"r²SCAN": "0.042 0.041 0.009", "LAK": "0.042 0.040 0.009", "HSE06": "0.044 0.043 0.010"}, "isotropic_coupling_MHz": {"r²SCAN": 814, "LAK": 824, "HSE06": 836}, "principal_values_MHz": {"r²SCAN": [784, 786, 872], "LAK": [791, 793, 888], "HSE06": [805, 807, 897]}}, {"nucleus": "⁶⁷Zn of atom 69", "neighbours": "O at 1.88, 1.92 and 1.93 Å; nearest metal In at 3.09 Å", "from_the_defect_Å": 2.01, "in_the_perfect_film": "O at 1.91, 1.95, 1.97 and 1.98 Å; nearest metal In at 2.96 Å", "moved_from_there_Å": 0.15, "spin_in_s,_p_and_d": {"r²SCAN": "0.030 0.033 0.008", "LAK": "0.030 0.034 0.008", "HSE06": "0.032 0.034 0.007"}, "isotropic_coupling_MHz": {"r²SCAN": 136, "LAK": 130, "HSE06": 141}, "principal_values_MHz": {"r²SCAN": [129, 130, 149], "LAK": [122, 123, 145], "HSE06": [133, 134, 155]}}, {"nucleus": "¹⁷O of atom 87", "neighbours_(and_how_many_O_each_metal_has)": "Ga at 1.86 Å (4 O), In at 2.07 Å (4 O), In at 2.23 Å (6 O)", "from_the_defect_Å": 2.83, "in_the_perfect_film": "Ga at 1.85 Å (4 O), In at 2.08 Å (4 O), In at 2.19 Å (6 O)", "moved_from_there_Å": 0.2, "spin_in_s,_p_and_d": {"r²SCAN": "0.007 0.058 0.000", "LAK": "0.007 0.064 0.000", "HSE06": "0.008 0.057 0.000"}, "isotropic_coupling_MHz": {"r²SCAN": -63.8, "LAK": -66.1, "HSE06": -65.8}, "principal_values_MHz": {"r²SCAN": [-51.9, -52.3, -87.2], "LAK": [-54.1, -54.5, -89.5], "HSE06": [-53.7, -54.3, -89.5]}}, {"nucleus": "¹⁷O of atom 166", "neighbours_(and_how_many_O_each_metal_has)": "Ga at 1.89 Å (4 O), Zn at 1.99 Å (4 O), Ga at 2.10 Å (4 O), In at 2.25 Å (5 O)", "from_the_defect_Å": 2.25, "in_the_perfect_film": "Ga at 1.81 Å (4 O), Zn at 1.94 Å (5 O), In at 2.12 Å (5 O)", "moved_from_there_Å": 0.73, "spin_in_s,_p_and_d": {"r²SCAN": "0.007 0.039 0.000", "LAK": "0.008 0.044 0.000", "HSE06": "0.008 0.038 0.000"}, "isotropic_coupling_MHz": {"r²SCAN": -68.7, "LAK": -70.7, "HSE06": -72.2}, "principal_values_MHz": {"r²SCAN": [-60.8, -61.0, -84.3], "LAK": [-62.4, -62.7, -87.0], "HSE06": [-64.1, -64.2, -88.2]}}, {"nucleus": "¹¹⁵In of atom 7", "neighbours": "O at 2.05, 2.07, 2.11 and 2.12 Å; nearest metal Zn at 3.09 Å", "from_the_defect_Å": 2.28, "in_the_perfect_film": "O at 2.08, 2.10, 2.15, 2.16 and 2.17 Å; nearest metal Zn at 2.96 Å", "moved_from_there_Å": 0.12, "spin_in_s,_p_and_d": {"r²SCAN": "0.015 0.006 0.005", "LAK": "0.012 0.004 0.005", "HSE06": "0.016 0.007 0.005"}, "isotropic_coupling_MHz": {"r²SCAN": 460, "LAK": 343, "HSE06": 461}, "principal_values_MHz": {"r²SCAN": [446, 449, 484], "LAK": [329, 332, 368], "HSE06": [446, 449, 489]}}, {"nucleus": "¹¹⁵In of atom 13", "neighbours": "O at 2.07, 2.08, 2.09, 2.23, 2.27 and 2.49 Å; nearest metal Zn at 3.05 Å", "from_the_defect_Å": 4.7, "in_the_perfect_film": "O at 2.08, 2.08, 2.09, 2.19, 2.25 and 2.50 Å; nearest metal Zn at 3.05 Å", "moved_from_there_Å": 0.03, "spin_in_s,_p_and_d": {"r²SCAN": "0.003 0.002 0.001", "LAK": "0.003 0.002 0.001", "HSE06": "0.003 0.002 0.001"}, "isotropic_coupling_MHz": {"r²SCAN": 103, "LAK": 83, "HSE06": 92}, "principal_values_MHz": {"r²SCAN": [101, 101, 108], "LAK": [81, 81, 88], "HSE06": [89, 90, 97]}}], "ESR_pattern's_standard_deviation_mT": {"whole": {"r²SCAN": 59.9, "LAK": 49.9, "HSE06": 59.7}, "without_the_nucleus_that_adds_most": {"r²SCAN": 36.8, "LAK": 35.4, "HSE06": 36.3}}, "run_times": ["r²SCAN single point with spin, and hyperfine couplings, in VASP (167 atoms): 2,021 s on 16 vCPUs (AMD EPYC).", "LAK single point with spin, and hyperfine couplings, in VASP (167 atoms): 3,637 s on 16 vCPUs (AMD EPYC).", "HSE06 single point with spin, and hyperfine couplings, in VASP (167 atoms): 4,958 s on 32 vCPUs (Intel Xeon)."]}